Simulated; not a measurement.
{"formula": "RbScGeBr6", "space_group": "P312", "property": "refractive index and optical absorption", "method": {"name": "r²SCAN+rVV10 by independent particles, moved to HSE06's gap, without excitons, local fields, phonons or spin–orbit coupling", "program": "dft", "known_error": "In our tests on 54 crystals with direct gaps over 1.2 eV, it missed the refractive index measured below the gap by 3% on average, while Abbe numbers were about a quarter too high, and absorption near the edge was often only half the measured."}, "notes": ["The onsets share the error of HSE06's gap. In our tests on 31 oxides and halides of Zn, Cd, Ga, In, Ge, Sn or Sb, HSE06's gap was nearly always narrower than the measured one, by 0.55 eV on average.", "Coordinates of k are in the reciprocal axes of the conventional cell.", "The remaining notes are on the crystal's structure and ground state.", "The gap of a halide in r²SCAN+rVV10 is typically 25 to 35% too narrow, by our tests."], "caution": "Some of these results are doubtful; see the notes after them.", "structure": {"cell": {"a": 7.058, "c": 7.312}, "sites": [["Rb", "1a", 0, 0, 0], ["Sc", "1d", "1/3", "2/3", 0.5], ["Ge", "1f", "2/3", "1/3", 0.5], ["Br", "6l", 0.0143, 0.3781, 0.7123]], "relaxed_in": "r²SCAN+rVV10", "starting_structure": "a calculated one from the Alexandria database"}, "values": {"refractive_index_at_long_wavelengths": 1.95, "electronic_permittivity": 3.79, "refractive_index_at_589_nm": 2.03, "refractive_index_at_589_nm_by_polarisation": {"across c": 2.07, "along c": 1.95}, "birefringence_at_long_wavelengths": 0.082, "birefringence_at_589_nm": 0.116, "abbe_number": 14, "onset_of_direct_absorption_at_1_per_μm_eV": 3.82, "onset_above_band_gap_eV": 0.03, "onset_of_direct_absorption_at_10_per_μm_eV": 3.82, "direct_absorption_at_589_nm_per_μm": 0, "efficiency_of_an_ideal_solar_cell_0.5_μm_thick_by_direct_absorption_percent": 0.2}, "ground_state": {"method": "r²SCAN+rVV10", "program": "dft", "energy_above_hull_meV_per_atom": 34, "magnetic_order": "none"}, "notes_on_the_results": {"notes": ["Every transition is moved up by 0.82 eV, which makes the least direct gap 3.82 eV, as in HSE06. The band gap in HSE06 is 3.79 eV, and without phonons nothing is absorbed between the two.", "The transition across r²SCAN+rVV10's least direct gap, at a point near k = (0.33, 0.33, 0.25), is weak: its Kane energy 2|p|²/m is 0.75 eV, as a mean over polarisations (1.1 across c and 0.00 along c). The first transition at that point whose mean Kane energy is 1 eV or more lies 1.04 eV higher. But absorption is strong just above that gap, so the transition across the least direct gap doesn't describe the edge.", "The polarisations' onsets lie close together: their spread, from where one reaches 1 per μm to where all do, is 0.06 eV.", "Up to 11 eV, the mean ε₂, smoothed by 0.1 eV, has peaks of 5.4 at 3.9 eV, 6.7 at 5.5 eV and 6.8 at 7.0 eV.", "Spin–orbit coupling, which is left out, narrows the band gap by 0.07 eV, and may move the onsets by as much."]}, "run_times": {"this_property": ["HSE06 single point with band energies (9 atoms, 4×4×4 k-mesh, bands at 3 k-points): 38 s on 16 vCPUs (AMD EPYC).", "r²SCAN+rVV10 single point with independent-particle optics (9 atoms, 4×4×4 k-mesh, 98 bands, k·p interpolation between the k-points): 34 s on 4 vCPUs (AMD EPYC).", "r²SCAN+rVV10 single point with independent-particle optics (9 atoms, 4×4×4 k-mesh, 1 k-point for the optics, 27 empty bands): 25 s on 4 vCPUs (AMD EPYC).", "Together these used 14 vCPU-minutes."]}}